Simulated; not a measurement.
{"formula": "Li2FeIn(P2O7)2", "space_group": "P1", "property": "altermagnetism and spin splitting", "method": {"name": "r²SCAN+U (U = 2.5 eV on Fe)", "program": "dft", "known_error": "Its classing of a given order agreed with a second analysis for all 137 antiferromagnets in our tests, so it is as sure as the calculated order and structure."}, "notes": ["In the calculated order, spins are opposed in all of the Fe–Fe pairs at 4.87 Å and in none at 7.03 Å. The real crystal's pattern can be another.", "The remaining notes are on the crystal's structure and ground state.", "In our tests on oxides, the gap in r²SCAN with a U missed measured ones by 0.5 eV on average, and was about as often too wide as too narrow.", "r²SCAN+U can choose the wrong magnetic order, or give one to a crystal that really has none."], "values": {"is_altermagnet": false, "largest_spin_moment_within_a_sphere_μB": 4.05}, "structure": {"cell": {"a": 4.874, "b": 7.03, "c": 8.287, "alpha": 90.28, "beta": 90.19, "gamma": 109.5}, "sites": [["Li", "1a", 0, 0, 0], ["Li", "1a", 0.3671, 0.336, 0.5079], ["Fe", "1a", 0.9698, 0.9428, 0.6437], ["In", "1a", 0.4057, 0.4104, 0.1442], ["P", "1a", 0.3891, 0.7561, 0.4381], ["P", "1a", 0.5877, 0.1963, 0.8224], ["P", "1a", 0.7828, 0.1421, 0.3272], ["P", "1a", 0.9809, 0.5967, 0.9214], ["O", "1a", 0.0476, 0.7952, 0.8321], ["O", "1a", 0.1188, 0.8077, 0.4735], ["O", "1a", 0.249, 0.5402, 0.9515], ["O", "1a", 0.3177, 0.5505, 0.3569], ["O", "1a", 0.3803, 0.1525, 0.6789], ["O", "1a", 0.428, 0.1731, 0.9827], ["O", "1a", 0.5762, 0.9119, 0.305], ["O", "1a", 0.5774, 0.7685, 0.5866], ["O", "1a", 0.5896, 0.2726, 0.3314], ["O", "1a", 0.7709, 0.4318, 0.8004], ["O", "1a", 0.801, 0.0808, 0.8207], ["O", "1a", 0.8197, 0.6061, 0.0767], ["O", "1a", 0.9489, 0.1577, 0.4855], ["O", "1a", 0.9804, 0.1786, 0.1806]], "relaxed_in": "r²SCAN+U (U = 2.5 eV on Fe)", "starting_structure": "a calculated one from the Materials Project"}, "ground_state": {"method": "r²SCAN+U", "program": "dft", "energy_above_hull_meV_per_atom": 0, "magnetic_order": "antiferromagnetic"}, "notes_on_the_results": {"notes": ["It isn't an altermagnet, since a translation takes one spin's atoms to the other's, which makes the two spins' bands the same at every k-point. None of the orders that were searched is one."]}}